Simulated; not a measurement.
{"formula": "CsHoZnTe3", "space_group": "Cmcm", "property": "relaxed structure and ground state", "method": {"name": "LDA", "program": "our DFT code", "in_general": "The crystal is relaxed with density functional theory in our DFT code, a plane-wave PAW code, using LDA, the local density approximation, with spin. DFT starts from a learned potential's guess (PET-MAD or PET-OMat) where that lies near the starting structure, and from the starting structure too where the guess goes far. A few collinear magnetic orders are tried wherever a moment survives, and the relaxation keeps the starting symmetry unless such an order lowers it. All this is at 0 K, for perfectly ordered crystals, without zero-point energy, spin–orbit coupling, a Hubbard U or long-range dispersion forces.", "caveats": ["Holding 4f in the core can leave false steps in formation energy against La and Lu, which keep it in the valence. We haven't measured them in LDA. A frozen 4f shell overstates the lanthanides' contraction. In our r²SCAN tests against measured cells, insulators' volumes were typically 2% too large with Pr or Nd and 1 to 2% too small with Dy to Tm, against 0.5% too large with Y, La or Lu.", "Spin–orbit coupling, which is left out, may narrow this gap. In our tests on 257 tellurides, pooled over methods from PBE and r²SCAN to hybrids and G₀W₀, it took 0.2 eV off the gap in the median, and up to 0.6.", "Its PAW files were made for PBE, and in tests two programs' LDA formation energies typically differed by 0.01 eV per atom, and by 0.02 in oxides.", "Our PAW files hold the 4f electrons of Ho in the core, as those of a trivalent ion, so its 4f moments and levels are left out unless a method treats that shell by name."]}, "notes": ["Ho is calculated as trivalent, with its 4f electrons held in the core, so their moment and levels are left out. Its PAW file is pslibrary's, regenerated by Quantum ESPRESSO 7.5's atomic code with an added f projector that was set by agreement with VASP.", "Holding 4f in the core can leave false steps in formation energy against La and Lu, which keep it in the valence. We haven't measured them in LDA. A frozen 4f shell overstates the lanthanides' contraction. In our r²SCAN tests against measured cells, insulators' volumes were typically 2% too large with Pr or Nd and 1 to 2% too small with Dy to Tm, against 0.5% too large with Y, La or Lu."], "values": {"volume_Å3_per_atom": 32.96, "density_g_per_cm3": 6.26, "formation_energy_eV_per_atom": -1.086, "band_gap_eV": 1.12, "least_direct_gap_eV": 1.14, "magnetic_order_without_4f_moments": "none"}, "structure": {"cell": {"a": 4.276, "b": 16.349, "c": 11.315}, "sites": [["Cs", "4c", 0, 0.2539, 0.25], ["Ho", "4a", 0, 0, 0], ["Zn", "4c", 0, 0.5383, 0.25], ["Te", "4c", 0, 0.9389, 0.25], ["Te", "8f", 0, 0.3761, 0.5562]], "relaxed_in": "LDA", "starting_structure": "a measured one from the Crystallography Open Database", "before_relaxation": {"space_group": "Cmcm", "cell": {"a": 4.376, "b": 16.721, "c": 11.582}, "sites": [["Cs", "4c", 0, 0.2555, 0.25], ["Ho", "4a", 0, 0, 0], ["Zn", "4c", 0, 0.5397, 0.25], ["Te", "4c", 0, 0.9411, 0.25], ["Te", "8f", 0, 0.3776, 0.556]]}}, "measured": ["Measured at 153 K: a = 4.376 Å, b = 16.721 Å and c = 11.582 Å (Yao et al., Inorganic Chemistry, 2004; COD 4312035). The relaxed volume is 6.7% smaller. In the measured cell, the relaxed fractional coordinates put every atom within 0.04 Å of its measured place."], "notes_on_the_results": {"notes": ["Relaxed CsHoZnTe₃: space group Cmcm, 12 atoms in the primitive cell, 32.96 Å³ per atom, 6.26 g/cm³", "Neighbours: Cs has 8 Te (2 at 3.70, 4 at 3.73 and 2 at 4.00 Å). Ho has 6 Te (2 at 3.00 and 4 at 3.01 Å) [HoTe₆ octahedron]. Zn has 4 Te (2 at 2.60 and 2 at 2.69 Å) [ZnTe₄ tetrahedron, angles 106 to 115°]. Te1 has 2 Zn at 2.69 Å (106° apart), 2 Ho at 3.00 Å and 2 Cs at 3.70 Å. Te2 has 1 Zn at 2.60 Å, 2 Ho at 3.01 Å and 3 Cs (2 at 3.73 and 1 at 4.00 Å). The shortest Ho–Zn distance is 3.60 Å.", "Formation energy: −1.086 eV per atom, from bcc Cs (space group Im-3m), hcp Ho (space group P6_3/mmc), hcp Zn (space group P6_3/mmc) and trigonal Te (space group P3_121).", "Magnetism: no moments survive from a start with parallel spins. Ho's 4f moment is left out, since its 4f electrons are held in the core.", "Band gap (LDA): 1.12 eV, indirect, from Γ to the zone-boundary point k = (0, 1, 0). The least direct gap is 1.14 eV, at Γ. Spin–orbit coupling, which is left out, may narrow this gap. In our tests on 257 tellurides, pooled over methods from PBE and r²SCAN to hybrids and G₀W₀, it took 0.2 eV off the gap in the median, and up to 0.6. Here k is in the reciprocal axes of the conventional cell."]}, "run_times": {"this_calculation": ["Our DFT code, LDA single point, 2 runs (12 atoms): 16 s (120 k-points) and 17 s (24 k-points, spin-polarised) on 4 vCPUs (AMD EPYC).", "Our DFT code, LDA relaxation (12 atoms, 24 k-points, 7 steps): 35 s on 4 vCPUs (AMD EPYC).", "Our DFT code, LDA single point with band energies, 2 runs (12 atoms, 24 k-points): 12 s (bands at 8 k-points) and 28 s (bands at 49 k-points) on 4 vCPUs (AMD EPYC).", "Together these used 7.2 vCPU-minutes."]}}